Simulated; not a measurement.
{"formula": "BaPd3Bi", "space_group": "Imma", "property": "orbital make-up of the electronic states", "method": {"name": "r²SCAN+rVV10, with Löwdin's projections of the states", "program": "our DFT code", "known_error": "In our tests on 61 crystals, our DFT code and VASP agreed within 0.05 eV on a centre and 1 point on a share nine times in ten, but another choice of orbitals often changes a share by 10 to 60% of itself, and typically moves a centre by 0.1 eV, or by 0.3 for an early metal's d and 0.7 for a metal's p."}, "notes": ["Our DFT code projects the states on free atoms' orbitals, made orthogonal by Löwdin's method, and our own script averages over energy, so counts and shares are approximate.", "A shell's centre is the mean energy of the middle 80% of its filled states, over all its element's atoms, and its marks are the means around their 10% and 90% points. Its count includes its share of the bonds, so a formally empty shell has one too.", "Energies are from the Fermi level, and states are counted down to −12 eV, or −17 for Ba 5p, Bi 6s and Bi 6p. A shell may have gaps between its marks, so its centre is a mean and needn't be a level. Weight in a distant band can pull a mark far out, and the centre too.", "Densities of states are of both spins, and are converged to about 5%, except beside narrow peaks and in dips. Those at the Fermi level are averaged over about 0.1 eV, so beside a steep edge they take in its tail.", "The rest of the states lies in shells that aren't named, such as most elements' outer s, or in no orbital, as between the atoms. Most metals' empty p shells aren't projected on, so their neighbours' counts and shares take in part of that weight.", "The empty d shell of Ba is projected on for the shares, and not for the counts.", "The d shell of Ba is wide enough to take in part of the neighbours' states, so its weight at the Fermi level can be too high.", "These states are calculated without spin–orbit coupling, which would split Ba 5p and Bi 6p."], "caution": "The crystal's structure or ground state is in some doubt; see the notes after the results.", "values": {"filled_shells": {"Ba 5p": {"electrons_per_atom": 6.0, "centre_eV": -13.68, "lower_mark_eV": -13.8, "upper_mark_eV": -13.3}, "Pd 4d": {"electrons_per_atom": 9.5, "centre_eV": -2.71, "lower_mark_eV": -4.2, "upper_mark_eV": -1.4}, "Bi 6s": {"electrons_per_atom": 1.7, "centre_eV": -11.62, "lower_mark_eV": -12.2, "upper_mark_eV": -7.6}, "Bi 6p": {"electrons_per_atom": 3.7, "centre_eV": -3.19, "lower_mark_eV": -5.5, "upper_mark_eV": -0.5}}, "states_at_the_fermi_level_per_eV_per_atom": 0.5, "mean_states_per_eV_per_atom_in_ranges_from_the_fermi_level": {"−1.5 to 0 eV": 0.64, "−0.3 to 0 eV": 0.45, "0 to 0.3 eV": 0.43, "0 to 1.5 eV": 0.43}, "shares_at_the_fermi_level_percent": {"Pd 4d": 43, "Bi 6p": 27, "Ba 5d": 12, "Bi 6s": 2, "the rest": 16}, "states_at_the_fermi_level_per_eV_per_atom_of_its_element": {"Ba 5d": 0.29, "Pd 4d": 0.36, "Bi 6s": 0.049, "Bi 6p": 0.68}}, "structure": {"cell": {"a": 5.678, "b": 9.527, "c": 9.061}, "sites": [["Ba", "4e", 0, 0.25, 0.4624], ["Pd", "4e", 0, 0.25, 0.8425], ["Pd", "8g", 0.25, 0.5178, 0.25], ["Bi", "4a", 0, 0, 0]], "relaxed_in": "r²SCAN+rVV10", "starting_structure": "a calculated one from the Alexandria database"}, "ground_state": {"method": "r²SCAN+rVV10", "program": "our DFT code", "energy_above_hull_meV_per_atom": 61, "magnetic_order": "none"}, "notes_on_the_results": {"notes": ["Within 1.5 eV of the Fermi level the density of states, per eV and atom and averaged over about 0.1 eV, is highest (1.37) at the lower end of that range. Within 1.5 eV of the Fermi level it is lowest (0.24) at −0.80 eV.", "The remaining notes are on the crystal's structure and ground state.", "Another structure of this formula, one built by analogy with a form of BaPd₃P, in space group I4_1md, lies 60 meV per atom below the crystal."]}, "run_times": {"this_property": ["Our DFT code, r²SCAN+rVV10 single point with density of states, 2 runs (10 atoms, 7×7×7 k-mesh, 14×14×14 k-mesh for the density of states): 69 to 87 s each on 16 vCPUs (Intel Xeon).", "Of these, the runs added for the analysis of the shells (methods run: r²SCAN+rVV10) used 23 vCPU-minutes.", "Of these, the runs added for the analysis of the Fermi level (methods run: r²SCAN+rVV10) used 18 vCPU-minutes.", "A calculation may also rest on runs that weren't added for it."]}}